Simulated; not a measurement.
{"material": "amorphous Si₂Tm₂O₇ on 4H-SiC", "family": "amorphous insulators on GaN and silicon carbide", "design": {"channel": "4H-SiC", "host": "Si", "guest": "Tm", "share": 0.5, "nitrogen": 0}, "what": "one periodic stack of amorphous Si₂Tm₂O₇ and 4H-SiC(0001), with two interfaces", "formula": "Tm18C120H24O75Si138", "method": "Quenched from the melt with the learned potential PET-MAD, and partly relaxed in r²SCAN (our DFT code) with the channel's inner planes held. The barriers use this stack's line-up, HSE06 edges for the channel, and dielectric-dependent PBE0 edges for the vibrating glass. The channel is two mirrored halves, whose backs are capped with hydrogen and face each other across a gap.", "check_against_measurements": {"summary": "Barriers for holes were compared with 18 photoemission values from three groups, mostly of simple oxides on GaN. A change of insulator within one group's values was 0.63 eV off, against 1.03 eV for predicting no change, but among the metal oxides alone it was hardly better than predicting no change. Barriers for electrons failed the same check (1.6 eV off, no better than no change), and oxynitrides, the interface's own dipole and the other properties are unchecked.", "properties": {"barrier for holes": {"bar": "missed, with an error in a change of 0.63 eV, where 0.5 was allowed and predicting no change gives 1.03", "least_change_taken_as_resolved": "0.65 eV"}}, "failed": {"barrier for electrons": "an error in a change of 1.63 eV, against a bar of 0.50 and 1.60 for predicting no change"}}, "known_limit": "Against 12 measured cases on GaN and SiC, ten of this method's conduction edges were within about 0.8 eV, as often high as low. MgO's was about 3 eV too low, and that of an oxide of Al and Ti 1.5 eV too high. So a change in the barrier for electrons between insulators was no better than predicting none. Where our DFT code holds a lanthanide's 4f shell in the core, it uses pslibrary's PAW files with an added f projector. That projector was set by agreement with VASP, so a repeat in VASP isn't wholly independent.", "caveats": ["The learned potential treated Tm as Lu. DFT has Tm with its 4f shell in the core, so the edges leave out any 4f levels.", "By our own rule, a cell is partly crystallised if its cations' strongest Bragg peak is over half a perfect crystal's. Glassy ones have 0.15 to 0.4 of it, and some lie between.", "The hybrid's gaps of these glasses can miss those of real films by about 2 eV either way. Silica's is 9.9 eV against a measured 8.9 (Afanas'ev and Stesmans, 2000), and MgO's barriers on GaN are 2.3 eV for holes and 0.1 for electrons, against a measured 1.2 and 2.8 (Supardan and colleagues, 2019)."], "against_photoemission": "This very pair wasn't compared. In the check's SiO₂ on 4H-SiC, the insulator's conduction edge over the channel's valence edge is 0.13 eV above one group's measured value, and the barrier for holes is 0.88 eV above one group's measured value. This design may miss by another amount.", "quench_ps": 14.1, "partly_crystallised": false, "strongest_bragg_peak_of_the_cations": 0.223, "barriers_ev": {"electrons": 1.929, "holes": 2.23}, "r2scan_gap_at_one_k_point_ev": 3.088, "largest_force_left_ev_angstrom": 0.023, "structure_from_learned_potential": {"lattice_angstrom": [[9.228, 5.328, 0.0], [-9.228, 5.328, 0.0], [0.0, 0.0, 44.962]], "sites_fractional": [["Si", 0.0052, 0.5025, 0.6092], ["Si", 0.1653, 0.8358, 0.6115], ["Si", 0.0015, 0.0035, 0.6087], ["Si", 0.1664, 0.3333, 0.6064], ["Si", 0.3385, 0.6707, 0.6105], ["Si", 0.3324, 0.1663, 0.6072], ["Si", 0.4931, 0.4929, 0.6083], ["Si", 0.6645, 0.8337, 0.6098], ["Si", 0.4986, 0.0036, 0.6111], ["Si", 0.6626, 0.3383, 0.6082], ["Si", 0.8346, 0.6698, 0.6108], ["Si", 0.8321, 0.1686, 0.6111], ["C", 0.1709, 0.6706, 0.5968], ["C", 0.3315, 0.9993, 0.5959], ["C", 0.1663, 0.1672, 0.5938], ["C", 0.333, 0.5028, 0.5951], ["C", 0.5006, 0.8369, 0.596], ["C", 0.4962, 0.333, 0.5932], ["C", 0.6634, 0.6637, 0.597], ["C", 0.8316, 0.0006, 0.5964], ["C", 0.6663, 0.1698, 0.5965], ["C", 0.8366, 0.5035, 0.5965], ["C", 0.9994, 0.8346, 0.5959], ["C", 0.9992, 0.3334, 0.5955], ["Si", 0.1679, 0.6679, 0.554], ["Si", 0.3329, 0.9995, 0.5537], ["Si", 0.1665, 0.1663, 0.5525], ["Si", 0.3336, 0.501, 0.553], ["Si", 0.5, 0.8342, 0.5538], ["Si", 0.4992, 0.3332, 0.5523], ["Si", 0.6662, 0.666, 0.5539], ["Si", 0.8325, 1.0, 0.5539], ["Si", 0.6664, 0.1668, 0.5541], ["Si", 0.8343, 0.501, 0.5538], ["Si", 0.0, 0.8334, 0.5538], ["Si", 0.9992, 0.333, 0.5533], ["C", 0.1667, 0.5, 0.5396], ["C", 0.3333, 0.8333, 0.5396], ["C", 0.1667, 1.0, 0.5396], ["C", 0.3333, 0.3333, 0.5396], ["C", 0.5, 0.6667, 0.5396], ["C", 0.5, 0.1667, 0.5396], ["C", 0.6667, 0.5, 0.5396], ["C", 0.8333, 0.8333, 0.5396], ["C", 0.6667, 1.0, 0.5396], ["C", 0.8333, 0.3333, 0.5396], ["C", 0.0, 0.6667, 0.5396], ["C", 0.0, 0.1667, 0.5396], ["Si", 0.1667, 0.5, 0.4975], ["Si", 0.3333, 0.8333, 0.4975], ["Si", 0.1667, 1.0, 0.4975], ["Si", 0.3333, 0.3333, 0.4975], ["Si", 0.5, 0.6667, 0.4975], ["Si", 0.5, 0.1667, 0.4975], ["Si", 0.6667, 0.5, 0.4975], ["Si", 0.8333, 0.8333, 0.4975], ["Si", 0.6667, 1.0, 0.4975], ["Si", 0.8333, 0.3333, 0.4975], ["Si", 0.0, 0.6667, 0.4975], ["Si", 0.0, 0.1667, 0.4975], ["C", 0.1667, 0.6667, 0.4835], ["C", 0.3333, 0.0, 0.4835], ["C", 0.1667, 0.1667, 0.4835], ["C", 0.3333, 0.5, 0.4835], ["C", 0.5, 0.8333, 0.4835], ["C", 0.5, 0.3333, 0.4835], ["C", 0.6667, 0.6667, 0.4835], ["C", 0.8333, 0.0, 0.4835], ["C", 0.6667, 0.1667, 0.4835], ["C", 0.8333, 0.5, 0.4835], ["C", 0.0, 0.8333, 0.4835], ["C", 0.0, 0.3333, 0.4835], ["Si", 0.1667, 0.6667, 0.4415], ["Si", 0.3333, 0.0, 0.4415], ["Si", 0.1667, 0.1667, 0.4415], ["Si", 0.3333, 0.5, 0.4415], ["Si", 0.5, 0.8333, 0.4415], ["Si", 0.5, 0.3333, 0.4415], ["Si", 0.6667, 0.6667, 0.4415], ["Si", 0.8333, 0.0, 0.4415], ["Si", 0.6667, 0.1667, 0.4415], ["Si", 0.8333, 0.5, 0.4415], ["Si", 0.0, 0.8333, 0.4415], ["Si", 0.0, 0.3333, 0.4415], ["C", 1.0, 0.5, 0.4276], ["C", 0.1667, 0.8333, 0.4276], ["C", 0.0, 0.0, 0.4276], ["C", 0.1667, 0.3333, 0.4276], ["C", 0.3333, 0.6667, 0.4276], ["C", 0.3333, 0.1667, 0.4276], ["C", 0.5, 0.5, 0.4276], ["C", 0.6667, 0.8333, 0.4276], ["C", 0.5, 1.0, 0.4276], ["C", 0.6667, 0.3333, 0.4276], ["C", 0.8333, 0.6667, 0.4276], ["C", 0.8333, 0.1667, 0.4276], ["Si", 1.0, 0.5, 0.3855], ["Si", 0.1667, 0.8333, 0.3855], ["Si", 0.0, 0.0, 0.3855], ["Si", 0.1667, 0.3333, 0.3855], ["Si", 0.3333, 0.6667, 0.3855], ["Si", 0.3333, 0.1667, 0.3855], ["Si", 0.5, 0.5, 0.3855], ["Si", 0.6667, 0.8333, 0.3855], ["Si", 0.5, 1.0, 0.3855], ["Si", 0.6667, 0.3333, 0.3855], ["Si", 0.8333, 0.6667, 0.3855], ["Si", 0.8333, 0.1667, 0.3855], ["C", 0.1667, 0.6667, 0.3715], ["C", 0.3333, 0.0, 0.3715], ["C", 0.1667, 0.1667, 0.3715], ["C", 0.3333, 0.5, 0.3715], ["C", 0.5, 0.8333, 0.3715], ["C", 0.5, 0.3333, 0.3715], ["C", 0.6667, 0.6667, 0.3715], ["C", 0.8333, 0.0, 0.3715], ["C", 0.6667, 0.1667, 0.3715], ["C", 0.8333, 0.5, 0.3715], ["C", 0.0, 0.8333, 0.3715], ["C", 0.0, 0.3333, 0.3715], ["H", 0.1667, 0.6667, 0.3477], ["H", 0.3333, 0.0, 0.3477], ["H", 0.1667, 0.1667, 0.3477], ["H", 0.3333, 0.5, 0.3477], ["H", 0.5, 0.8333, 0.3477], ["H", 0.5, 0.3333, 0.3477], ["H", 0.6667, 0.6667, 0.3477], ["H", 0.8333, 0.0, 0.3477], ["H", 0.6667, 0.1667, 0.3477], ["H", 0.8333, 0.5, 0.3477], ["H", 0.0, 0.8333, 0.3477], ["H", 0.0, 0.3333, 0.3477], ["Si", 0.996, 0.4989, 0.9993], ["Si", 0.1631, 0.8362, 0.0021], ["Si", 0.9956, 0.0002, 0.9992], ["Si", 0.1668, 0.3348, 0.9992], ["Si", 0.332, 0.6726, 0.9998], ["Si", 0.3323, 0.1681, 0.0025], ["Si", 0.5005, 0.5012, 0.0004], ["Si", 0.6649, 0.8324, 0.9976], ["Si", 0.4994, 0.0015, 0.0014], ["Si", 0.6632, 0.3342, 0.0025], ["Si", 0.8303, 0.6678, 0.9981], ["Si", 0.8322, 0.1729, 0.9983], ["C", 0.1628, 0.667, 0.0136], ["C", 0.3323, 0.0016, 0.0152], ["C", 0.1645, 0.1671, 0.0137], ["C", 0.3332, 0.5042, 0.0124], ["C", 0.4997, 0.8346, 0.0139], ["C", 0.4969, 0.3345, 0.0158], ["C", 0.665, 0.6672, 0.0137], ["C", 0.8304, 0.0033, 0.0122], ["C", 0.6655, 0.1676, 0.0141], ["C", 0.8319, 0.5014, 0.0136], ["C", 0.9966, 0.8344, 0.0138], ["C", 0.0001, 0.3349, 0.0134], ["Si", 0.1656, 0.6662, 0.056], ["Si", 0.3332, 0.0003, 0.0569], ["Si", 0.1658, 0.1666, 0.056], ["Si", 0.3335, 0.5012, 0.0555], ["Si", 0.5004, 0.8332, 0.0559], ["Si", 0.4996, 0.3339, 0.057], ["Si", 0.6665, 0.6669, 0.0556], ["Si", 0.8326, 0.0007, 0.055], ["Si", 0.6669, 0.1664, 0.0562], ["Si", 0.8334, 0.5008, 0.0558], ["Si", 0.9989, 0.8333, 0.0559], ["Si", 0.9999, 0.3332, 0.0557], ["C", 0.1667, 0.5, 0.0699], ["C", 0.3333, 0.8333, 0.0699], ["C", 0.1667, 1.0, 0.0699], ["C", 0.3333, 0.3333, 0.0699], ["C", 0.5, 0.6667, 0.0699], ["C", 0.5, 0.1667, 0.0699], ["C", 0.6667, 0.5, 0.0699], ["C", 0.8333, 0.8333, 0.0699], ["C", 0.6667, 1.0, 0.0699], ["C", 0.8333, 0.3333, 0.0699], ["C", 0.0, 0.6667, 0.0699], ["C", 0.0, 0.1667, 0.0699], ["Si", 0.1667, 0.5, 0.112], ["Si", 0.3333, 0.8333, 0.112], ["Si", 0.1667, 1.0, 0.112], ["Si", 0.3333, 0.3333, 0.112], ["Si", 0.5, 0.6667, 0.112], ["Si", 0.5, 0.1667, 0.112], ["Si", 0.6667, 0.5, 0.112], ["Si", 0.8333, 0.8333, 0.112], ["Si", 0.6667, 1.0, 0.112], ["Si", 0.8333, 0.3333, 0.112], ["Si", 0.0, 0.6667, 0.112], ["Si", 0.0, 0.1667, 0.112], ["C", 0.1667, 0.6667, 0.126], ["C", 0.3333, 0.0, 0.126], ["C", 0.1667, 0.1667, 0.126], ["C", 0.3333, 0.5, 0.126], ["C", 0.5, 0.8333, 0.126], ["C", 0.5, 0.3333, 0.126], ["C", 0.6667, 0.6667, 0.126], ["C", 0.8333, 0.0, 0.126], ["C", 0.6667, 0.1667, 0.126], ["C", 0.8333, 0.5, 0.126], ["C", 0.0, 0.8333, 0.126], ["C", 0.0, 0.3333, 0.126], ["Si", 0.1667, 0.6667, 0.168], ["Si", 0.3333, 0.0, 0.168], ["Si", 0.1667, 0.1667, 0.168], ["Si", 0.3333, 0.5, 0.168], ["Si", 0.5, 0.8333, 0.168], ["Si", 0.5, 0.3333, 0.168], ["Si", 0.6667, 0.6667, 0.168], ["Si", 0.8333, 0.0, 0.168], ["Si", 0.6667, 0.1667, 0.168], ["Si", 0.8333, 0.5, 0.168], ["Si", 0.0, 0.8333, 0.168], ["Si", 0.0, 0.3333, 0.168], ["C", 1.0, 0.5, 0.1819], ["C", 0.1667, 0.8333, 0.1819], ["C", 0.0, 0.0, 0.1819], ["C", 0.1667, 0.3333, 0.1819], ["C", 0.3333, 0.6667, 0.1819], ["C", 0.3333, 0.1667, 0.1819], ["C", 0.5, 0.5, 0.1819], ["C", 0.6667, 0.8333, 0.1819], ["C", 0.5, 1.0, 0.1819], ["C", 0.6667, 0.3333, 0.1819], ["C", 0.8333, 0.6667, 0.1819], ["C", 0.8333, 0.1667, 0.1819], ["Si", 1.0, 0.5, 0.224], ["Si", 0.1667, 0.8333, 0.224], ["Si", 0.0, 0.0, 0.224], ["Si", 0.1667, 0.3333, 0.224], ["Si", 0.3333, 0.6667, 0.224], ["Si", 0.3333, 0.1667, 0.224], ["Si", 0.5, 0.5, 0.224], ["Si", 0.6667, 0.8333, 0.224], ["Si", 0.5, 1.0, 0.224], ["Si", 0.6667, 0.3333, 0.224], ["Si", 0.8333, 0.6667, 0.224], ["Si", 0.8333, 0.1667, 0.224], ["C", 0.1667, 0.6667, 0.238], ["C", 0.3333, 0.0, 0.238], ["C", 0.1667, 0.1667, 0.238], ["C", 0.3333, 0.5, 0.238], ["C", 0.5, 0.8333, 0.238], ["C", 0.5, 0.3333, 0.238], ["C", 0.6667, 0.6667, 0.238], ["C", 0.8333, 0.0, 0.238], ["C", 0.6667, 0.1667, 0.238], ["C", 0.8333, 0.5, 0.238], ["C", 0.0, 0.8333, 0.238], ["C", 0.0, 0.3333, 0.238], ["H", 0.1667, 0.6667, 0.2618], ["H", 0.3333, 0.0, 0.2618], ["H", 0.1667, 0.1667, 0.2618], ["H", 0.3333, 0.5, 0.2618], ["H", 0.5, 0.8333, 0.2618], ["H", 0.5, 0.3333, 0.2618], ["H", 0.6667, 0.6667, 0.2618], ["H", 0.8333, 0.0, 0.2618], ["H", 0.6667, 0.1667, 0.2618], ["H", 0.8333, 0.5, 0.2618], ["H", 0.0, 0.8333, 0.2618], ["H", 0.0, 0.3333, 0.2618], ["Si", 0.9488, 0.6081, 0.7291], ["O", 0.8337, 0.6775, 0.6473], ["O", 0.527, 0.225, 0.7636], ["O", 0.1579, 0.8369, 0.6476], ["O", 0.8301, 0.2033, 0.9622], ["Si", 0.2079, 0.8174, 0.7654], ["Tm", 0.1515, 0.0223, 0.9333], ["O", 0.8294, 0.6732, 0.9627], ["O", 0.0222, 0.3334, 0.9192], ["O", 0.3244, 0.4474, 0.8021], ["O", 0.2217, 0.2307, 0.8398], ["O", 0.9542, 0.2542, 0.8083], ["Tm", 0.7698, 0.5463, 0.8407], ["O", 0.2431, 0.5083, 0.7507], ["O", 0.6578, 0.4253, 0.8007], ["O", 0.6498, 0.8213, 0.6466], ["Tm", 0.0075, 0.1769, 0.6758], ["O", 0.8918, 0.9763, 0.6976], ["O", 0.006, 0.711, 0.8585], ["O", 0.8091, 0.4276, 0.6825], ["O", 0.1882, 0.8549, 0.965], ["O", 0.908, 0.1854, 0.7451], ["O", 0.8113, 0.6265, 0.7198], ["O", 0.9862, 0.4858, 0.9627], ["O", 0.6423, 0.3529, 0.8676], ["Si", 0.3154, 0.3114, 0.6592], ["O", 0.0105, 0.3726, 0.6983], ["O", 0.319, 0.7685, 0.8663], ["O", 0.1739, 0.3324, 0.9634], ["O", 0.304, 0.8012, 0.739], ["O", 0.0146, 0.0192, 0.6448], ["Si", 0.8539, 0.2875, 0.8292], ["Tm", 0.4372, 0.6986, 0.7377], ["Tm", 0.6623, 0.5222, 0.6781], ["O", 0.0355, 0.7113, 0.7558], ["Si", 0.5693, 0.2479, 0.7986], ["O", 0.2211, 0.759, 0.7978], ["Tm", 0.4179, 0.6283, 0.8819], ["O", 0.9803, 0.8724, 0.9045], ["O", 0.2333, 0.9818, 0.7676], ["Si", 0.3151, 0.4257, 0.7662], ["O", 0.4921, 0.0077, 0.647], ["Si", 0.9747, 0.4844, 0.6784], ["O", 0.6256, 0.8152, 0.8931], ["O", 0.3492, 0.1804, 0.9645], ["Si", 0.3321, 0.8489, 0.9521], ["O", 0.7327, 0.5777, 0.9002], ["O", 0.8218, 0.2129, 0.8613], ["Si", 0.8866, 0.2994, 0.726], ["Si", 0.5105, 0.7343, 0.6689], ["Si", 0.6865, 0.41, 0.9017], ["O", 0.4775, 0.9881, 0.9648], ["Si", 0.2945, 0.4051, 0.8366], ["O", 0.4436, 0.4616, 0.8569], ["Tm", 0.7996, 0.0681, 0.7849], ["O", 0.4231, 0.175, 0.8191], ["O", 0.986, 0.9457, 0.8482], ["O", 0.3318, 0.1817, 0.6439], ["O", 0.7386, 0.9445, 0.8285], ["Si", 0.3394, 0.9115, 0.8823], ["O", 0.7418, 0.183, 0.7084], ["Tm", 0.3253, 0.1424, 0.7266], ["Tm", 0.6337, 0.4502, 0.7503], ["Tm", 0.1846, 0.1065, 0.7977], ["O", 0.6378, 0.3251, 0.9664], ["Tm", 0.7134, 0.9761, 0.7153], ["O", 0.635, 0.3536, 0.6427], ["O", 0.3258, 0.702, 0.9633], ["O", 0.3092, 0.5028, 0.9166], ["O", 0.491, 0.0512, 0.8753], ["O", 0.8792, 0.4364, 0.7412], ["Tm", 0.6058, 0.2005, 0.6767], ["O", 0.443, 0.0646, 0.7046], ["O", 0.5173, 0.3156, 0.9167], ["O", 0.3111, 0.8734, 0.9177], ["O", 0.6634, 0.8222, 0.9622], ["O", 0.2008, 0.2178, 0.9132], ["O", 0.7748, 0.7197, 0.82], ["O", 0.5392, 0.6357, 0.6921], ["Tm", 0.2982, 0.8688, 0.6881], ["O", 0.6887, 0.1962, 0.809], ["Tm", 0.1377, 0.6304, 0.8346], ["O", 0.1819, 0.3276, 0.6432], ["Si", 0.9052, 0.3462, 0.94], ["O", 0.3628, 0.6746, 0.6478], ["O", 0.4976, 0.8385, 0.6941], ["Tm", 0.7614, 0.7614, 0.9277], ["O", 0.221, 0.9696, 0.8753], ["O", 0.2487, 0.263, 0.6916], ["O", 0.9121, 0.4611, 0.8302], ["O", 0.4981, 0.4712, 0.9637], ["O", 0.1619, 0.9463, 0.7048], ["Si", 0.0369, 0.8643, 0.8715], ["Si", 0.8557, 0.8894, 0.8229], ["O", 0.4615, 0.4621, 0.646], ["Tm", 0.6657, 0.0026, 0.8675], ["O", 0.9993, 0.9978, 0.9632], ["Si", 0.1802, 0.3487, 0.9268], ["O", 0.6328, 0.8875, 0.7559], ["O", 0.8424, 0.1771, 0.6472], ["O", 0.2255, 0.498, 0.85], ["O", 0.4849, 0.5218, 0.7546], ["O", 0.2499, 0.2518, 0.7614], ["O", 0.9474, 0.9837, 0.7937], ["Si", 0.4988, 0.3265, 0.9523], ["O", 0.5424, 0.3483, 0.7073], ["Tm", 0.9859, 0.859, 0.6774], ["Tm", 0.4068, 0.2308, 0.8644], ["O", 0.0343, 0.5075, 0.6454], ["O", 0.053, 0.6353, 0.699], ["O", 0.7949, 0.3653, 0.9177]]}, "structure_after_r2scan": {"lattice_angstrom": [[9.228, 5.328, 0.0], [-9.228, 5.328, 0.0], [0.0, 0.0, 44.962]], "sites_fractional": [["Si", 0.0062, 0.5013, 0.6091], ["Si", 0.1661, 0.8343, 0.6112], ["Si", 0.0025, 0.0023, 0.609], ["Si", 0.1672, 0.332, 0.6065], ["Si", 0.3385, 0.6683, 0.6103], ["Si", 0.3332, 0.1654, 0.607], ["Si", 0.4944, 0.4918, 0.6081], ["Si", 0.665, 0.8314, 0.6098], ["Si", 0.4986, 0.0014, 0.611], ["Si", 0.6631, 0.3369, 0.6084], ["Si", 0.8354, 0.6686, 0.611], ["Si", 0.8324, 0.1672, 0.6114], ["C", 0.1714, 0.6693, 0.5966], ["C", 0.3323, 0.9984, 0.5957], ["C", 0.1668, 0.1662, 0.5937], ["C", 0.3335, 0.5013, 0.5951], ["C", 0.5011, 0.835, 0.596], ["C", 0.4975, 0.332, 0.5931], ["C", 0.6644, 0.6628, 0.5968], ["C", 0.832, 0.9993, 0.5967], ["C", 0.6667, 0.1685, 0.5967], ["C", 0.8373, 0.5022, 0.5966], ["C", 0.0, 0.8337, 0.596], ["C", 0.9997, 0.3321, 0.5956], ["Si", 0.1681, 0.6677, 0.554], ["Si", 0.333, 0.9993, 0.5537], ["Si", 0.1664, 0.166, 0.5526], ["Si", 0.3336, 0.5007, 0.5531], ["Si", 0.5, 0.8339, 0.5539], ["Si", 0.4994, 0.333, 0.5524], ["Si", 0.6662, 0.6656, 0.5539], ["Si", 0.8326, 0.9998, 0.5541], ["Si", 0.6666, 0.1666, 0.5542], ["Si", 0.8345, 0.5007, 0.554], ["Si", 0.0, 0.8332, 0.5539], ["Si", 0.9993, 0.3326, 0.5535], ["C", 0.1667, 0.5, 0.5396], ["C", 0.3333, 0.8333, 0.5396], ["C", 0.1667, 1.0, 0.5396], ["C", 0.3333, 0.3333, 0.5396], ["C", 0.5, 0.6667, 0.5396], ["C", 0.5, 0.1667, 0.5396], ["C", 0.6667, 0.5, 0.5396], ["C", 0.8333, 0.8333, 0.5396], ["C", 0.6667, 1.0, 0.5396], ["C", 0.8333, 0.3333, 0.5396], ["C", 0.0, 0.6667, 0.5396], ["C", 0.0, 0.1667, 0.5396], ["Si", 0.1667, 0.5, 0.4975], ["Si", 0.3333, 0.8333, 0.4975], ["Si", 0.1667, 1.0, 0.4975], ["Si", 0.3333, 0.3333, 0.4975], ["Si", 0.5, 0.6667, 0.4975], ["Si", 0.5, 0.1667, 0.4975], ["Si", 0.6667, 0.5, 0.4975], ["Si", 0.8333, 0.8333, 0.4975], ["Si", 0.6667, 1.0, 0.4975], ["Si", 0.8333, 0.3333, 0.4975], ["Si", 0.0, 0.6667, 0.4975], ["Si", 0.0, 0.1667, 0.4975], ["C", 0.1667, 0.6667, 0.4835], ["C", 0.3333, 0.0, 0.4835], ["C", 0.1667, 0.1667, 0.4835], ["C", 0.3333, 0.5, 0.4835], ["C", 0.5, 0.8333, 0.4835], ["C", 0.5, 0.3333, 0.4835], ["C", 0.6667, 0.6667, 0.4835], ["C", 0.8333, 0.0, 0.4835], ["C", 0.6667, 0.1667, 0.4835], ["C", 0.8333, 0.5, 0.4835], ["C", 0.0, 0.8333, 0.4835], ["C", 0.0, 0.3333, 0.4835], ["Si", 0.1667, 0.6667, 0.4415], ["Si", 0.3333, 0.0, 0.4415], ["Si", 0.1667, 0.1667, 0.4415], ["Si", 0.3333, 0.5, 0.4415], ["Si", 0.5, 0.8333, 0.4415], ["Si", 0.5, 0.3333, 0.4415], ["Si", 0.6667, 0.6667, 0.4415], ["Si", 0.8333, 0.0, 0.4415], ["Si", 0.6667, 0.1667, 0.4415], ["Si", 0.8333, 0.5, 0.4415], ["Si", 0.0, 0.8333, 0.4415], ["Si", 0.0, 0.3333, 0.4415], ["C", 1.0, 0.5, 0.4276], ["C", 0.1667, 0.8333, 0.4276], ["C", 0.0, 0.0, 0.4276], ["C", 0.1667, 0.3333, 0.4276], ["C", 0.3333, 0.6667, 0.4276], ["C", 0.3333, 0.1667, 0.4276], ["C", 0.5, 0.5, 0.4276], ["C", 0.6667, 0.8333, 0.4276], ["C", 0.5, 1.0, 0.4276], ["C", 0.6667, 0.3333, 0.4276], ["C", 0.8333, 0.6667, 0.4276], ["C", 0.8333, 0.1667, 0.4276], ["Si", 1.0, 0.5, 0.3855], ["Si", 0.1667, 0.8333, 0.3855], ["Si", 0.0, 0.0, 0.3855], ["Si", 0.1667, 0.3333, 0.3855], ["Si", 0.3333, 0.6667, 0.3855], ["Si", 0.3333, 0.1667, 0.3855], ["Si", 0.5, 0.5, 0.3855], ["Si", 0.6667, 0.8333, 0.3855], ["Si", 0.5, 1.0, 0.3855], ["Si", 0.6667, 0.3333, 0.3855], ["Si", 0.8333, 0.6667, 0.3855], ["Si", 0.8333, 0.1667, 0.3855], ["C", 0.1667, 0.6667, 0.3715], ["C", 0.3333, 0.0, 0.3715], ["C", 0.1667, 0.1667, 0.3715], ["C", 0.3333, 0.5, 0.3715], ["C", 0.5, 0.8333, 0.3715], ["C", 0.5, 0.3333, 0.3715], ["C", 0.6667, 0.6667, 0.3715], ["C", 0.8333, 0.0, 0.3715], ["C", 0.6667, 0.1667, 0.3715], ["C", 0.8333, 0.5, 0.3715], ["C", 0.0, 0.8333, 0.3715], ["C", 0.0, 0.3333, 0.3715], ["H", 0.1667, 0.6667, 0.3477], ["H", 0.3333, 0.0, 0.3477], ["H", 0.1667, 0.1667, 0.3477], ["H", 0.3333, 0.5, 0.3477], ["H", 0.5, 0.8333, 0.3477], ["H", 0.5, 0.3333, 0.3477], ["H", 0.6667, 0.6667, 0.3477], ["H", 0.8333, 0.0, 0.3477], ["H", 0.6667, 0.1667, 0.3477], ["H", 0.8333, 0.5, 0.3477], ["H", 0.0, 0.8333, 0.3477], ["H", 0.0, 0.3333, 0.3477], ["Si", 0.9976, 0.4971, 0.9996], ["Si", 0.1647, 0.8341, 0.0021], ["Si", 0.9966, 0.9974, 0.9987], ["Si", 0.1676, 0.3327, 0.9994], ["Si", 0.333, 0.6699, 0.0001], ["Si", 0.3339, 0.1664, 0.0025], ["Si", 0.5015, 0.4992, 0.0003], ["Si", 0.6662, 0.8303, 0.9975], ["Si", 0.5003, 0.9991, 0.0013], ["Si", 0.6648, 0.3325, 0.0026], ["Si", 0.8317, 0.6651, 0.9984], ["Si", 0.834, 0.171, 0.9985], ["C", 0.1639, 0.6654, 0.0138], ["C", 0.3335, 0.0002, 0.0151], ["C", 0.1654, 0.1649, 0.0134], ["C", 0.3341, 0.502, 0.0125], ["C", 0.5011, 0.8329, 0.0139], ["C", 0.4982, 0.3329, 0.0158], ["C", 0.6661, 0.6654, 0.0136], ["C", 0.832, 0.0016, 0.012], ["C", 0.6666, 0.1657, 0.014], ["C", 0.8332, 0.4993, 0.0138], ["C", 0.9982, 0.8327, 0.0137], ["C", 0.0015, 0.3332, 0.0137], ["Si", 0.1656, 0.6659, 0.056], ["Si", 0.3333, 0.0001, 0.0567], ["Si", 0.1658, 0.166, 0.0558], ["Si", 0.3338, 0.5009, 0.0555], ["Si", 0.5007, 0.8329, 0.0558], ["Si", 0.4997, 0.3336, 0.057], ["Si", 0.6665, 0.6664, 0.0554], ["Si", 0.833, 0.0004, 0.0549], ["Si", 0.6669, 0.1659, 0.0561], ["Si", 0.8335, 0.5003, 0.0558], ["Si", 0.9992, 0.833, 0.0558], ["Si", 0.0001, 0.3329, 0.0557], ["C", 0.1667, 0.5, 0.0699], ["C", 0.3333, 0.8333, 0.0699], ["C", 0.1667, 1.0, 0.0699], ["C", 0.3333, 0.3333, 0.0699], ["C", 0.5, 0.6667, 0.0699], ["C", 0.5, 0.1667, 0.0699], ["C", 0.6667, 0.5, 0.0699], ["C", 0.8333, 0.8333, 0.0699], ["C", 0.6667, 1.0, 0.0699], ["C", 0.8333, 0.3333, 0.0699], ["C", 0.0, 0.6667, 0.0699], ["C", 0.0, 0.1667, 0.0699], ["Si", 0.1667, 0.5, 0.112], ["Si", 0.3333, 0.8333, 0.112], ["Si", 0.1667, 1.0, 0.112], ["Si", 0.3333, 0.3333, 0.112], ["Si", 0.5, 0.6667, 0.112], ["Si", 0.5, 0.1667, 0.112], ["Si", 0.6667, 0.5, 0.112], ["Si", 0.8333, 0.8333, 0.112], ["Si", 0.6667, 1.0, 0.112], ["Si", 0.8333, 0.3333, 0.112], ["Si", 0.0, 0.6667, 0.112], ["Si", 0.0, 0.1667, 0.112], ["C", 0.1667, 0.6667, 0.126], ["C", 0.3333, 0.0, 0.126], ["C", 0.1667, 0.1667, 0.126], ["C", 0.3333, 0.5, 0.126], ["C", 0.5, 0.8333, 0.126], ["C", 0.5, 0.3333, 0.126], ["C", 0.6667, 0.6667, 0.126], ["C", 0.8333, 0.0, 0.126], ["C", 0.6667, 0.1667, 0.126], ["C", 0.8333, 0.5, 0.126], ["C", 0.0, 0.8333, 0.126], ["C", 0.0, 0.3333, 0.126], ["Si", 0.1667, 0.6667, 0.168], ["Si", 0.3333, 0.0, 0.168], ["Si", 0.1667, 0.1667, 0.168], ["Si", 0.3333, 0.5, 0.168], ["Si", 0.5, 0.8333, 0.168], ["Si", 0.5, 0.3333, 0.168], ["Si", 0.6667, 0.6667, 0.168], ["Si", 0.8333, 0.0, 0.168], ["Si", 0.6667, 0.1667, 0.168], ["Si", 0.8333, 0.5, 0.168], ["Si", 0.0, 0.8333, 0.168], ["Si", 0.0, 0.3333, 0.168], ["C", 1.0, 0.5, 0.1819], ["C", 0.1667, 0.8333, 0.1819], ["C", 0.0, 0.0, 0.1819], ["C", 0.1667, 0.3333, 0.1819], ["C", 0.3333, 0.6667, 0.1819], ["C", 0.3333, 0.1667, 0.1819], ["C", 0.5, 0.5, 0.1819], ["C", 0.6667, 0.8333, 0.1819], ["C", 0.5, 1.0, 0.1819], ["C", 0.6667, 0.3333, 0.1819], ["C", 0.8333, 0.6667, 0.1819], ["C", 0.8333, 0.1667, 0.1819], ["Si", 1.0, 0.5, 0.224], ["Si", 0.1667, 0.8333, 0.224], ["Si", 0.0, 0.0, 0.224], ["Si", 0.1667, 0.3333, 0.224], ["Si", 0.3333, 0.6667, 0.224], ["Si", 0.3333, 0.1667, 0.224], ["Si", 0.5, 0.5, 0.224], ["Si", 0.6667, 0.8333, 0.224], ["Si", 0.5, 1.0, 0.224], ["Si", 0.6667, 0.3333, 0.224], ["Si", 0.8333, 0.6667, 0.224], ["Si", 0.8333, 0.1667, 0.224], ["C", 0.1667, 0.6667, 0.238], ["C", 0.3333, 0.0, 0.238], ["C", 0.1667, 0.1667, 0.238], ["C", 0.3333, 0.5, 0.238], ["C", 0.5, 0.8333, 0.238], ["C", 0.5, 0.3333, 0.238], ["C", 0.6667, 0.6667, 0.238], ["C", 0.8333, 0.0, 0.238], ["C", 0.6667, 0.1667, 0.238], ["C", 0.8333, 0.5, 0.238], ["C", 0.0, 0.8333, 0.238], ["C", 0.0, 0.3333, 0.238], ["H", 0.1667, 0.6667, 0.2618], ["H", 0.3333, 0.0, 0.2618], ["H", 0.1667, 0.1667, 0.2618], ["H", 0.3333, 0.5, 0.2618], ["H", 0.5, 0.8333, 0.2618], ["H", 0.5, 0.3333, 0.2618], ["H", 0.6667, 0.6667, 0.2618], ["H", 0.8333, 0.0, 0.2618], ["H", 0.6667, 0.1667, 0.2618], ["H", 0.8333, 0.5, 0.2618], ["H", 0.0, 0.8333, 0.2618], ["H", 0.0, 0.3333, 0.2618], ["Si", 0.961, 0.6128, 0.7289], ["O", 0.8353, 0.6761, 0.6474], ["O", 0.5503, 0.2137, 0.7636], ["O", 0.1598, 0.8344, 0.6473], ["O", 0.8348, 0.2, 0.9622], ["Si", 0.2232, 0.8093, 0.7649], ["Tm", 0.1581, 0.0176, 0.9334], ["O", 0.8321, 0.6676, 0.9629], ["O", 0.0285, 0.3337, 0.9194], ["O", 0.344, 0.4472, 0.803], ["O", 0.2402, 0.2217, 0.8394], ["O", 0.9729, 0.2401, 0.8096], ["Tm", 0.7876, 0.5346, 0.8407], ["O", 0.2572, 0.4933, 0.7509], ["O", 0.6736, 0.411, 0.8014], ["O", 0.6498, 0.8147, 0.6466], ["Tm", 0.0119, 0.1762, 0.6763], ["O", 0.8975, 0.9752, 0.6979], ["O", 0.022, 0.7008, 0.8585], ["O", 0.8174, 0.4283, 0.6823], ["O", 0.1912, 0.8514, 0.9648], ["O", 0.9267, 0.1934, 0.7463], ["O", 0.8221, 0.6282, 0.7196], ["O", 0.9907, 0.4838, 0.9631], ["O", 0.6569, 0.3476, 0.8686], ["Si", 0.3182, 0.3104, 0.6591], ["O", 0.0235, 0.3786, 0.6983], ["O", 0.3407, 0.764, 0.8658], ["O", 0.175, 0.3286, 0.9637], ["O", 0.3125, 0.7867, 0.7382], ["O", 0.0161, 0.0176, 0.6451], ["Si", 0.8732, 0.2747, 0.8302], ["Tm", 0.4484, 0.6856, 0.7373], ["Tm", 0.6662, 0.517, 0.6782], ["O", 0.0485, 0.7131, 0.7558], ["Si", 0.587, 0.2337, 0.7988], ["O", 0.2354, 0.7486, 0.7972], ["Tm", 0.4336, 0.6165, 0.8824], ["O", 0.9933, 0.8669, 0.903], ["O", 0.2552, 0.9756, 0.7674], ["Si", 0.3336, 0.4173, 0.7674], ["O", 0.4928, 0.0035, 0.647], ["Si", 0.9831, 0.4866, 0.6783], ["O", 0.6403, 0.8082, 0.8932], ["O", 0.3523, 0.1779, 0.9643], ["Si", 0.3341, 0.8427, 0.952], ["O", 0.7399, 0.5757, 0.9009], ["O", 0.8375, 0.2005, 0.8623], ["Si", 0.9037, 0.3041, 0.7267], ["Si", 0.5108, 0.7252, 0.6685], ["Si", 0.6942, 0.4082, 0.9025], ["O", 0.4783, 0.9834, 0.9646], ["Si", 0.3104, 0.3955, 0.837], ["O", 0.4586, 0.4504, 0.8574], ["Tm", 0.8167, 0.0598, 0.7842], ["O", 0.4409, 0.1601, 0.8193], ["O", 0.008, 0.9359, 0.8456], ["O", 0.3327, 0.1805, 0.6436], ["O", 0.7557, 0.9321, 0.8279], ["Si", 0.3531, 0.9031, 0.8824], ["O", 0.7606, 0.1874, 0.7087], ["Tm", 0.3424, 0.1371, 0.7268], ["Tm", 0.6518, 0.4406, 0.7509], ["Tm", 0.1981, 0.0905, 0.7986], ["O", 0.64, 0.3228, 0.9665], ["Tm", 0.7149, 0.9728, 0.7143], ["O", 0.6373, 0.3507, 0.6432], ["O", 0.3264, 0.6962, 0.9635], ["O", 0.317, 0.4968, 0.9173], ["O", 0.5044, 0.0456, 0.8767], ["O", 0.8921, 0.4407, 0.7411], ["Tm", 0.6212, 0.1981, 0.6762], ["O", 0.4603, 0.0584, 0.7046], ["O", 0.5228, 0.3133, 0.9167], ["O", 0.3153, 0.8628, 0.9174], ["O", 0.6668, 0.8197, 0.9621], ["O", 0.2013, 0.2115, 0.9139], ["O", 0.7924, 0.7071, 0.8192], ["O", 0.5381, 0.6254, 0.692], ["Tm", 0.3094, 0.8665, 0.6864], ["O", 0.7071, 0.183, 0.8099], ["Tm", 0.1553, 0.6197, 0.8346], ["O", 0.1835, 0.3258, 0.6434], ["Si", 0.9118, 0.3444, 0.9406], ["O", 0.3631, 0.6703, 0.6478], ["O", 0.5012, 0.8297, 0.6939], ["Tm", 0.7758, 0.7655, 0.9283], ["O", 0.2356, 0.96, 0.874], ["O", 0.2556, 0.2624, 0.6917], ["O", 0.9298, 0.448, 0.831], ["O", 0.4998, 0.468, 0.9637], ["O", 0.1761, 0.9476, 0.704], ["Si", 0.0525, 0.8555, 0.8706], ["Si", 0.8715, 0.8769, 0.8214], ["O", 0.4642, 0.4609, 0.6459], ["Tm", 0.6761, 0.9905, 0.8664], ["O", 0.9999, 0.9896, 0.9624], ["Si", 0.184, 0.3442, 0.9272], ["O", 0.646, 0.8811, 0.755], ["O", 0.8409, 0.175, 0.6478], ["O", 0.2413, 0.4873, 0.8512], ["O", 0.5028, 0.5144, 0.7557], ["O", 0.2729, 0.2441, 0.7635], ["O", 0.96, 0.9697, 0.792], ["Si", 0.5019, 0.3244, 0.9522], ["O", 0.5545, 0.3418, 0.7081], ["Tm", 0.9935, 0.8574, 0.6778], ["Tm", 0.4228, 0.2197, 0.8642], ["O", 0.0395, 0.5066, 0.6452], ["O", 0.0621, 0.6392, 0.6983], ["O", 0.8014, 0.3633, 0.9186]]}, "definitions": "The barrier for holes is the channel's valence edge less the insulator's, and that for electrons is the insulator's conduction edge less the channel's. By our own rule, the glass's valence edge passes over one filled level for every 20 anions, which in oxides usually puts it 0.2 to 0.7 eV under the highest, and with nitrogen can put it further. Its conduction edge passes over up to as many empty levels that are spread over fewer than ten atoms.", "run_times": ["r²SCAN and HSE06 on the channel's crystal in our DFT code (8 atoms): 8 s on 16 vCPUs (Intel Xeon).", "melt, quench and vibrations of the glass with PET-MAD, 6 runs (110 atoms): 1,064 to 2,421 s each on 4 vCPUs (AMD EPYC, Intel Xeon).", "r²SCAN relaxation of the glass in our DFT code, 6 runs (110 atoms): 230 to 1,278 s each on 16 vCPUs (AMD EPYC, Intel Xeon).", "levels of the glass in our DFT code, once with HSE06 and twice with dielectric-dependent PBE0, 6 runs (110 atoms): 222 to 451 s each on 16 vCPUs (AMD EPYC, Intel Xeon).", "melt and quench of the insulator on the channel with PET-MAD, 10 runs (279 atoms): 735 to 2,079 s each on 16 vCPUs (AMD EPYC, Intel Xeon).", "r²SCAN relaxation of the stack in our DFT code, 10 runs (375 atoms): 223 to 399 s each on 16 vCPUs (AMD EPYC, Intel Xeon)."]}